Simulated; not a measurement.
{"formula": "Mg2PtSi", "space_group": "P6_3/mmc", "property": "relaxed structure and formation energy", "method": {"name": "r²SCAN", "program": "dft", "known_error": "On alloys and other crystals with few anions or none in our tests, it missed measured formation enthalpies by 0.05 eV per atom and volumes by 1.5% on average."}, "notes": ["A learned potential took the relaxation's first steps, and DFT finished it. No distortion of lower symmetry was looked for, except any that an order of spins or orbitals brings, so the crystal may be unstable against one.", "The values with spin–orbit coupling rest on a further run, with no atom moved. All the others leave it out.", "The hull is built from a list of measured and predicted phases of these elements, in the same method. Most of those were relaxed by a learned potential and then loosely by DFT, which in a few left the potential's cell as it was.", "In our tests the cohesive energies of 22 transition metals missed by 0.4 eV per atom on average, and a compound carries its elements' errors in proportion.", "The states at the Fermi level are averaged over about 0.1 eV.", "The formation energy is relative to hcp Mg, fcc Pt and diamond Si.", "Our list of phases has no other structure of this formula, so none was compared."], "structure": {"cell": {"a": 4.276, "c": 8.515}, "sites": [["Mg", "4f", "1/3", "2/3", 0.5851], ["Pt", "2c", "1/3", "2/3", 0.25], ["Si", "2b", 0, 0, 0.25]], "relaxed_in": "r²SCAN", "before_relaxation": {"source": "a measured one from the Crystallography Open Database", "space_group": "P6_3/mmc", "cell": {"a": 4.254, "c": 8.542}, "sites": [["Mg", "4f", "1/3", "2/3", 0.5782], ["Pt", "2c", "1/3", "2/3", 0.25], ["Si", "2b", 0, 0, 0.25]]}}, "values": {"formation_energy_eV_per_atom": -0.663, "energy_above_hull_meV_per_atom": 0, "cohesive_energy_eV_per_atom": 4.11, "band_gap_eV": 0.0, "states_at_fermi_level_per_eV_per_atom": 0.2, "unenhanced_sommerfeld_coefficient_mJ_per_K2_per_mol_of_atoms": 0.48, "density_g_per_cm3": 6.69, "volume_Å3_per_atom": 16.85, "magnetic_order": "none", "formation_energy_with_spin_orbit_eV_per_atom": -0.657, "band_gap_with_spin_orbit_eV": 0.0, "states_at_fermi_level_with_spin_orbit_per_eV_per_atom": 0.2, "dimensions_of_bonding": 3, "is_polar": false, "nearest_neighbours_Å": {"Pt–Si": 2.47, "Mg–Mg": 2.81}, "neighbours": {"Mg": "4 Mg (1 at 2.81 and 3 at 2.86 Å), 4 Pt (3 at 2.84 and 1 at 2.85 Å) and 3 Si at 2.84 Å", "Pt": "3 Si at 2.47 Å and 8 Mg (6 at 2.84 and 2 at 2.85 Å)", "Si": "3 Pt at 2.47 Å and 6 Mg at 2.84 Å"}, "lowest_mixture_of_other_formulas": [{"formula": "Mg3Pt2Si2", "space_group": "Pbcm", "share_of_atoms": 0.75, "formation_energy_eV_per_atom": -0.721, "structure_is_by_analogy": true}, {"formula": "Mg3Pt", "space_group": "P6_3cm", "share_of_atoms": 0.143, "formation_energy_eV_per_atom": -0.62, "structure_is_from": "the Materials Project"}, {"formula": "Mg2Si", "space_group": "Fm-3m", "share_of_atoms": 0.107, "formation_energy_eV_per_atom": -0.204, "structure_is_from": "the Materials Project"}], "energy_above_that_mixture_meV_per_atom": -12}, "measured": ["Measured at an unlisted temperature: a = 4.254 Å and c = 8.542 Å (Range et al., Acta Crystallographica C, 1990; COD 9007784). The relaxed volume is 0.7% larger. In the measured cell, the relaxed fractional coordinates put every atom within 0.06 Å of its measured place.", "Measured: volume 16.73 Å³/atom (diffraction)."], "notes_on_the_results": {"notes": ["The relaxed crystal is itself among the listed phases, one from the Materials Project, and the Materials Project or the COD lists a sample in its space group.", "No moments survive from a start with parallel spins."]}, "run_times": {"relaxation_and_ground_state": ["r²SCAN single point, 4 runs (8 atoms): from 7 s (256 k-points, light settings) to 19 s (256 k-points, spin-polarised, light settings) on 4 vCPUs, summing to 52 s.", "r²SCAN relaxation (8 atoms, 405 k-points, 5 steps): 37 s on 4 vCPUs (Intel Xeon).", "r²SCAN single point with band energies (8 atoms, 405 k-points, bands at 147 k-points): 22 s on 4 vCPUs (AMD EPYC).", "r²SCAN single point with density of states (8 atoms, 196 k-points, 1,568-point k-mesh for the density of states): 11 s on 4 vCPUs (AMD EPYC).", "r²SCAN+SOC single point with density of states (8 atoms, 196 k-points, 1,568-point k-mesh for the density of states): 16 s on 16 vCPUs (AMD EPYC).", "Together these used 12 vCPU-minutes."]}}